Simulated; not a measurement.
{"formula": "MgFeSn2", "space_group": "Cmcm", "property": "Mössbauer parameters", "of": {"nucleus": "119Sn"}, "method": {"name": "r²SCAN", "program": "dft", "known_error": "In our tests its isomer shifts missed 27 measured ones by 0.12 mm/s on average, and its splittings were typically a quarter off, and too large for tin(II)."}, "notes": ["The parameters are for atoms at rest. Velocities are for the γ ray of 23.87 keV. The splitting has the sign of eQVzz, for the excited level's tabulated quadrupole moment Q of −132 mb (Stone, IAEA, INDC(NDS)-0833, 2021).", "The hyperfine field rests on the calculated magnetic order, leaves out its orbital and dipolar parts, and isn't given as a value. At Sb in Pd₂MnSb it was 15% too large (Phys. Rev. C 13, OSTI 7362589).", "The isomer shift is against CaSnO₃ or SnO₂, from the density at the nucleus by a straight line that is fitted to the measured shifts of 27 sites. How well it ranks similar crystals hasn't been tested.", "Spin–orbit coupling is left out, which can move the gradients at and beside Sn. In our tests it moved some heavy elements' by next to nothing, and Bi's in Bi₂Se₃ by over half.", "The gradients are those of the magnetic state, whose order, uneven filling of the orbitals or slight distortion can give a site a gradient or an asymmetry that the structure's symmetry forbids.", "The remaining notes are on the crystal's structure and ground state.", "r²SCAN puts the magnetic metals Cr, Fe and Co too low in energy beside many of their compounds, so one that has been made can seem unstable, most of all where that element is among its competing phases. r²SCAN puts grey tin, the reference for Sn, about 0.1 eV per atom too far below white tin, the metal (against the real difference in Mehl et al., arXiv:2010.07168). So a metal's formation energy can be about 0.1 eV too high for each Sn atom, as our fit to measured intermetallics also finds, with a wide scatter. That changes its energy above the hull only where elemental Sn is a competing phase.", "r²SCAN can give a metal moments that are too large, or that the real one lacks, and can choose the wrong order."], "structure": {"cell": {"a": 3.813, "b": 10.304, "c": 8.178}, "sites": [["Mg", "4c", 0, 0.0615, 0.25], ["Fe", "4c", 0, 0.7782, 0.25], ["Sn", "8f", 0, 0.3589, 0.0433]], "relaxed_in": "r²SCAN", "starting_structure": "a calculated one from the Alexandria database"}, "values": {"sites": {"Sn": {"isomer_shift_mm_per_s": 2.01, "quadrupole_splitting_mm_per_s": -1.14, "Vzz_1e21_V_per_m2": 13.1, "asymmetry": 0.54, "Vzz_axis": "along b", "contact_hyperfine_field_T": null}}}, "ground_state": {"method": "r²SCAN", "program": "dft", "energy_above_hull_meV_per_atom": 205, "magnetic_order": "antiferromagnetic"}, "notes_on_the_results": {"notes": ["At Sn the calculation gives a contact hyperfine field of size 7.3 T.", "By Löwdin's projections, Sn's valence shell holds 1.55 s and 3.11 p electrons, of which the p orbital along the axis of Vzz holds 0.90 electrons, and the two across it 1.10 each on average. These counts move charge from anions to cations, so they compare only between sites with like neighbours, and to about 0.03 electron. In our tests such counts followed large changes of a gradient, but not always those of about 10%. In a few test crystals an s electron was worth about +3.6 mm/s of shift, and a p electron −0.4."]}, "run_times": {"this_property": ["r²SCAN single point with electric field gradients, 2 runs (8 atoms, spin-polarised): 48 s (1,176 k-points) and 4.7 min (2,520 k-points) on 16 vCPUs.", "r²SCAN single point (8 atoms, 600 k-points, spin-polarised): 64 s on 16 vCPUs (Intel Xeon).", "Together these used 1.7 vCPU-hours."]}}